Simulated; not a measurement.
{"molecule": "POBr3", "what": "The cross section and rate for the ionisation of tribromooxophosphorus by electrons, with its polarisability, in the gas", "formula": "Br3OP", "about": "Each species is calculated as one molecule in vacuum, in its lowest form found. Molecules are chosen to fill series, and some have never been made.", "series": ["The ions of MOBr3, in the gas", "The ions of P(O)X3, in the gas", "The ions of POBrₙ, in the gas"], "method": {"structure": "The lowest form found of the neutral, a singlet, from starts that the learned potential OrbMol-v2 proposed. It was relaxed in ωB97X-D3(BJ), in PySCF.", "cross_section": "The binary-encounter-Bethe (BEB) model of Kim and Rudd (Phys. Rev. A 50, 3954), a formula with no fitted constant, on the binding and kinetic energies of Hartree–Fock orbitals from PySCF 2.15.1. Those are in def2-TZVP. The level with the largest share (69%) of the orbital that ωB97X-D3(BJ)'s ion lacks is moved to ωB97M-V's vertical ionisation energy, as is any that lies above that, and the others keep Hartree–Fock's energies, which are often too deep. The rates depend strongly on those levels, so they're rougher than the peak. It's the total over all the ions that a collision gives, but leaves out excitation followed by autoionisation. Orbitals of like energies are listed together. Atoms beyond Ne have that basis uncontracted, and SBKJC core potentials, after Huo and Kim (Chem. Phys. Lett. 319, 576). Ionisation from those cores is left out.", "on_G₀W₀'s_levels": "The same sum, on ωB97X-D3(BJ)'s orbitals in that basis, with their binding energies from PySCF's G₀W₀ (density-fitted, by analytic continuation), and with no level moved. Each estimates a band of the photoelectron spectrum, without spin–orbit coupling, though beyond about 20 eV a real band often breaks up into satellites. Levels that DFT puts deeper than 40 eV only keep DFT's energies, and are marked so. A level's make-up is Löwdin's, in the free atoms' orbitals.", "dipole_and_polarisability": "ωB97M-V without its VV10 term, in PySCF, with all electrons in x2c-TZVPPall and diffuse functions. The polarisability is the electronic part alone, from the dipole in small static fields."}, "checks_against_measurements": ["On 13 measured peak cross sections of main-group molecules (etchants, CO2 and halides of Si, Ga, Ge and Sn), BEB on Hartree–Fock's levels is off by a mean of 1.54 Å² (20.6%), and it misses the limits that were set beforehand (20% in values, 50% in their differences, and 85% of those with the right sign). Its mean signed error is -9.8%, and its largest is 3.71 Å². Its differences between related molecules are 38% off, and 10 of the 11 that are clearly not zero have the right sign. On those 13, BEB on G₀W₀'s levels is off by 22.7%, and misses the limits too. On 7 more (alcohols, oxides of nitrogen and C2H2), which are too few to judge, the two are off by 12.5% and 20.6%, or 16.1% and 19.5% with a rough value for SiMe4.", "The rates, and the cross sections away from the peak, aren't checked.", "On 240 measured photoelectron bands up to 20 eV, of 50 small closed-shell molecules with no metal (matched in order), G₀W₀ is off by a mean of 0.24 eV (1.6%) and at most 1.0 eV, which passes the limit of 3% that was set beforehand. On 58 measured first bands of closed shells, many with heavy atoms, G₀W₀ is off by a mean of 0.15 eV (1.3%) and at most 0.5 eV, which passes the limit of 3% that was set beforehand. Radicals' aren't checked.", "On 16 measured polarisabilities (of hydrides, halides, three metallocenes and OsO4), ωB97M-V is off by a mean of 0.31 Å³ (3.6%), which passes the limit of 6% that was set beforehand, as do its trends. It had no case like this one, so this counts as unchecked."], "vertical_ionisation_energy_eV": {"ωB97M-V": 11.05, "PBE0-D3(BJ)": 10.67, "r²SCAN-D4": 10.42, "B2GP-PLYP-D3(BJ)": 11.27, "CCSD(T)": 11.11}, "Hartree–Fock_orbitals_[binding_eV,kinetic_eV,electrons]": [[11.8, 20.0, 2], [12.0, 23.8, 4, "moved to the ionisation energy"], [12.7, 29.4, 4], [13.3, 21.3, 2], [13.7, 30.5, 4], [16.5, 47.6, 2], [16.8, 26.7, 4], [21.1, 25.6, 2], [29.3, 13.7, 4], [30.9, 15.6, 2], [37.0, 64.2, 2], [559.3, 794.5, 2]], "BEB_cross_section_Å²": {"12 eV": 0.249, "15 eV": 1.98, "20 eV": 5.44, "30 eV": 10.1, "50 eV": 13.9, "70 eV": 14.5, "100 eV": 14.0, "200 eV": 10.9, "500 eV": 6.26, "1000 eV": 3.76}, "its_peak": {"eV": 70, "Å²": 14.5}, "BEB_rate_coefficient_for_Maxwellian_electrons_m³_per_s": {"kT = 2 eV": {"value": 2.6e-16, "with_the_methods'_highest_and_lowest_ionisation_energies": [2.4e-16, 3.3e-16]}, "kT = 3 eV": {"value": 2.6e-15, "with_the_methods'_highest_and_lowest_ionisation_energies": [2.4e-15, 3e-15]}, "kT = 5 eV": {"value": 1.9e-14, "with_the_methods'_highest_and_lowest_ionisation_energies": [1.8e-14, 2e-14]}, "kT = 10 eV": {"value": 1e-13, "with_the_methods'_highest_and_lowest_ionisation_energies": [9.9e-14, 1.1e-13]}}, "on_G₀W₀'s_levels": {"G₀W₀_levels_[binding_eV,kinetic_eV,electrons,make-up]": [[11.2, 20.5, 2, "99% Br 4p"], [11.2, 30.7, 4, "77% Br 4p, 23% O 2p"], [11.9, 32.0, 4, "69% Br 4p, 28% O 2p"], [12.6, 25.1, 6, "80% Br 4p"], [14.8, 48.7, 2, "55% O 2p, 21% Br 4p"], [15.5, 23.3, 4, "45% Br 4p, 30% P 3p"], [19.2, 24.3, 2, "31% Br 4p, 26% Br 4s"], [25.3, 13.9, 4, "87% Br 4s"], [26.5, 19.0, 2, "66% Br 4s"], [31.3, 60.6, 2, "60% O 2s, 20% P 3s"], [522.9, 793.8, 2, "100% O 1s", "DFT's"]], "BEB_cross_section_Å²": {"12 eV": 0.282, "15 eV": 2.47, "20 eV": 6.39, "30 eV": 11.5, "50 eV": 15.5, "70 eV": 16.1, "100 eV": 15.4, "200 eV": 11.9, "500 eV": 6.82, "1000 eV": 4.09}, "its_peak": {"eV": 68, "Å²": 16.1}, "BEB_rate_coefficient_for_Maxwellian_electrons_m³_per_s": {"kT = 2 eV": 3.3e-16, "kT = 3 eV": 3.1e-15, "kT = 5 eV": 2.2e-14, "kT = 10 eV": 1.2e-13}, "agreement": "Its first level, at 11.19 eV, is within 1% of ωB97M-V's vertical ionisation energy without its spin–orbit shift. Its peak is 11% above that on Hartree–Fock's levels, and its rate at kT = 3 eV is 21% above theirs."}, "in_ωB97M-V": {"dipole_moment_D": 2.65, "mean_polarisability_Å³": 13.5}, "atoms_in_ωB97X-D3(BJ)_Å": "P 0.000 0.000 0.000; O -0.973 -0.579 -0.912; Br 1.997 0.183 -0.811; Br -0.470 2.003 0.669; Br 0.282 -1.106 1.838", "run_times": ["ωB97X-D3(BJ) relaxations of a neutral species, with its vibrations, and its single points in four functionals and with spin–orbit coupling, and its ions at that structure, its Hartree–Fock orbitals and its dipole in small fields, in PySCF (5 atoms): 999 s on 8 vCPUs (AMD EPYC).", "ωB97X-D3(BJ) single points of a neutral and its cation, with the neutral's Hartree–Fock orbitals and G0W0 levels, in PySCF (5 atoms): 148 s on 4 vCPUs (AMD EPYC)."]}